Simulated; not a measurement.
{"material": "amorphous SiO₂/largely crystalline HfO₂ with an oxide layer of 50% Dy and 50% Hg", "family": "dipole layers between amorphous silica and largely crystalline hafnia", "design": {"dopant": "Hg", "codopant": "Dy", "share": 50}, "added_cations_1e14_per_cm2": {"Dy": 3.63, "Hg": 3.63}, "method": "Learned potentials made this structure. NEP89 quenched the two films, and PET-MAD relaxed them, and then, with every mass set to 25 u, melted the middle of the stack at 5000 K, held it at 3200 K for 4.5 ps, cooled it to 1400 K in 9 ps and then to 100 K, and relaxed it. r²SCAN in our DFT code at 500 eV (PAW, Γ point, dipole correction) then relaxed it for up to 12 steps, towards 0.12 eV/Å. Atoms tagged 0 stayed where the potentials put them, and those tagged 2 moved as one body. The undoped stacks' and crystalline oxides' values were calculated beforehand in our DFT code, with the same PAW files. A threshold shift is the vacuum step of a blank, which is the same stack with a layer of HfO₂, less this stack's. The learned potential is poor for open 4f shells, so it melted Y in place of Dy, and only the DFT relaxation tells the two apart. There Dy is trivalent, with its 4f electrons held in the core, so their levels are left out of the gap.", "check_against_measurements": "This method missed its check: for six elements, differences between mean shifts were 0.32 V off, where 0.25 was allowed and predicting no change gives 0.44. That supports a large change's direction, and not its size. The other quantities are unchecked. Measured with Dy alone, in other stacks: about −0.25 V from a 1 nm cap, of which an unknown share reached the interface (Van Elshocht et al., Journal of Vacuum Science and Technology B 27, 209, 2009). No measured shift was compared for Hg.", "limits": "There is no silicon channel, gate metal or fixed charge, and the layer was put at the interface by hand. The potentials have no explicit long-range electrostatics. PET-MAD's energies favour large dipoles more than r²SCAN's do, so it probably exaggerates differences between layers. The slab's free faces can set its gap. The melt's height is fixed by an assumed volume for each oxide, which the added thickness mostly repeats.", "note": "This is one small glass. Its step scatters from glass to glass by 0.6 to 1.2 V, depending on the layer, so only the mean of many is a prediction. A state's shares are as our DFT code divides it among the atoms, and another division would give other shares.", "caution": "Some of these results are doubtful; see the notes after them.", "zero_of_the_shifts": "The blank only adds HfO₂ to HfO₂, which should shift nothing, yet its vacuum step lies 0.26 ± 0.05 V from that of the stack with no layer, for an unknown cause. So the zero of these shifts is unsure by about that much, and those from the blank were mostly more negative than the measured ones.", "r2SCAN": {"vacuum_step_hafnia_less_silica_eV": -0.992, "slab_gap_eV": 2.7, "highest_filled_state_shares": {"O": 0.95, "Si": 0.0, "Hf": 0.05, "Hg": 0.0, "Dy": 0.0}, "lowest_empty_state_shares": {"O": 0.49, "Si": 0.02, "Hf": 0.04, "Hg": 0.43, "Dy": 0.01}, "threshold_shift_V": 0.225, "largest_force_left_eV_per_angstrom": 0.145, "dopants": {"Dy": {"effective_coordination_number": 5.85, "oxygen_bond_angstrom": 2.303, "share_of_its_oxygens_on_Si": 0.19, "share_of_its_oxygens_on_Hf": 0.81}, "Hg": {"effective_coordination_number": 3.05, "oxygen_bond_angstrom": 2.162, "share_of_its_oxygens_on_Si": 0.36, "share_of_its_oxygens_on_Hf": 0.64}}, "Si_O_Si_bridges": 43, "oxygens_on_one_Si": 10, "O_O_bonds": 0}, "structure_from_the_learned_potentials": {"cell_angstrom": [10.5, 10.5, 29.0], "elements": "O Si Si O O Si Si O O Si O O O O O O Si Si O O O O O Si O O O O O Si O O Si Si Si O O O O O Si O Si O O Si O Si O O O O O O Si Si Si O Si O Si O O O O O Si Si Si O O O O O Hf O O O O O Hf O Hf O Hf O O O O Hf O O O O O Hf O Hf Hf O Hf O O Hf Hf O O O O Hf O O Hf O O Hf Hf O Hf Hf O Hf Hf O O O Hf O O O O Hf O Hf O O Hf Hf O O O O O O Hg Hg O O Dy O O O Hg O Dy Hg Dy O O O Dy O", "tags": "100010010110110111110011000011111010011100101100100110011100101100100111222212212121221211222221122221211212112212211212111111212112211222111111111111111111111111", "positions_angstrom": [[6.479, 4.984, 14.148], [0.858, 0.258, 6.457], [0.683, 7.931, 6.109], [0.767, 7.976, 7.739], [6.981, 1.951, 13.194], [5.648, 7.048, 6.363], [1.409, 3.101, 6.522], [4.625, 6.508, 12.874], [6.904, 7.275, 5.311], [0.702, 1.592, 11.372], [0.351, 8.674, 12.399], [8.52, 2.298, 7.984], [4.387, 3.737, 15.949], [6.998, 0.114, 11.429], [2.857, 6.079, 7.829], [1.58, 0.332, 11.881], [4.124, 7.564, 11.758], [4.333, 0.166, 15.347], [9.573, 6.74, 11.192], [1.875, 8.998, 10.086], [10.346, 3.455, 6.264], [1.143, 9.414, 5.575], [10.426, 2.265, 12.622], [9.808, 7.468, 12.636], [4.306, 6.373, 5.708], [8.108, 4.556, 6.763], [7.948, 8.412, 7.396], [8.141, 2.042, 5.511], [5.281, 8.654, 11.545], [9.147, 2.358, 9.524], [6.084, 4.889, 11.429], [3.723, 6.831, 10.351], [5.687, 3.914, 10.176], [8.178, 8.204, 5.775], [6.874, 1.764, 11.6], [1.36, 10.481, 7.98], [1.685, 6.778, 5.581], [10.193, 1.191, 10.096], [5.584, 2.404, 10.8], [2.892, 8.422, 12.372], [8.206, 0.493, 6.065], [6.148, 6.028, 7.512], [6.49, 9.254, 10.709], [6.993, 0.261, 7.16], [10.392, 6.288, 13.625], [1.675, 9.235, 11.686], [1.627, 2.932, 8.109], [8.802, 3.104, 6.588], [9.882, 8.75, 9.484], [5.395, 8.51, 7.093], [6.852, 3.969, 9.014], [10.078, 3.71, 9.56], [4.314, 4.435, 9.474], [9.749, 0.4, 6.579], [2.838, 5.842, 6.235], [1.209, 3.612, 9.529], [8.926, 7.444, 9.857], [7.588, 8.129, 10.464], [6.639, 9.308, 7.828], [1.596, 1.596, 5.889], [5.4, 5.072, 12.912], [2.412, 4.269, 5.949], [6.03, 9.694, 9.243], [1.746, 2.666, 10.729], [9.667, 7.594, 5.586], [8.064, 9.692, 5.07], [3.227, 5.648, 9.358], [0.899, 9.18, 8.83], [7.376, 5.182, 8.08], [8.427, 6.206, 8.882], [8.085, 2.404, 10.729], [1.79, 5.079, 9.854], [4.515, 6.49, 22.119], [4.185, 8.24, 23.93], [3.036, 9.99, 23.504], [6.994, 4.74, 23.883], [3.312, 3.249, 19.227], [9.438, 8.243, 23.927], [7.036, 9.994, 21.924], [4.308, 3.902, 13.114], [0.373, 1.24, 22.397], [3.384, 6.367, 19.162], [5.629, 4.74, 22.405], [2.488, 8.816, 18.66], [3.039, 2.99, 23.501], [1.742, 4.746, 23.88], [1.668, 4.392, 14.734], [7.042, 6.484, 21.922], [0.389, 1.04, 16.084], [9.534, 8.024, 17.554], [4.512, 2.99, 22.111], [4.511, 9.993, 22.119], [9.764, 6.494, 22.114], [1.74, 1.24, 23.87], [9.437, 4.746, 23.93], [1.289, 10.022, 19.791], [3.259, 6.687, 16.507], [8.292, 6.491, 23.507], [5.627, 1.243, 22.408], [9.435, 1.236, 23.925], [8.291, 2.992, 23.512], [5.59, 9.416, 18.049], [1.787, 2.994, 21.917], [1.394, 2.946, 19.418], [9.275, 1.556, 17.079], [7.043, 2.991, 21.926], [2.113, 0.9, 18.401], [9.763, 2.994, 22.122], [0.528, 1.289, 20.346], [9.649, 4.63, 17.762], [9.757, 9.991, 22.109], [6.996, 8.24, 23.876], [3.188, 3.208, 14.56], [1.787, 9.988, 21.916], [1.791, 6.49, 21.917], [1.558, 6.534, 19.791], [6.866, 6.495, 19.705], [4.182, 1.245, 23.929], [6.86, 9.794, 19.683], [3.039, 6.49, 23.505], [1.008, 3.907, 17.669], [6.782, 10.019, 16.495], [1.483, 10.097, 16.8], [5.776, 8.212, 20.326], [0.723, 4.737, 20.24], [7.819, 0.383, 18.137], [0.378, 4.745, 22.402], [5.749, 6.58, 18.029], [1.744, 8.242, 23.874], [0.379, 6.524, 18.144], [0.527, 8.207, 20.339], [8.29, 9.99, 23.506], [6.993, 1.245, 23.884], [4.074, 7.84, 17.842], [8.152, 8.18, 19.127], [4.184, 4.736, 23.924], [0.377, 8.244, 22.399], [5.625, 8.242, 22.405], [8.335, 5.203, 19.176], [6.015, 1.137, 20.178], [5.856, 4.784, 20.215], [6.296, 3.333, 17.78], [7.901, 1.0, 15.618], [10.42, 9.837, 18.224], [8.045, 10.312, 13.648], [10.41, 4.26, 13.044], [9.334, 6.17, 16.388], [8.761, 3.395, 16.335], [1.254, 6.285, 15.773], [9.408, 2.721, 18.76], [5.253, 1.118, 16.365], [5.57, 9.733, 14.817], [7.712, 6.594, 14.908], [8.047, 8.517, 16.244], [4.511, 4.656, 18.031], [4.41, 1.413, 18.52], [7.312, 3.1, 19.663], [8.491, 8.178, 13.315], [3.386, 1.163, 14.513], [3.394, 9.652, 16.23], [6.589, 2.995, 15.591], [0.573, 8.426, 16.136]]}, "structure_after_r2SCAN": {"cell_angstrom": [10.5, 10.5, 29.0], "elements": "O Si Si O O Si Si O O Si O O O O O O Si Si O O O O O Si O O O O O Si O O Si Si Si O O O O O Si O Si O O Si O Si O O O O O O Si Si Si O Si O Si O O O O O Si Si Si O O O O O Hf O O O O O Hf O Hf O Hf O O O O Hf O O O O O Hf O Hf Hf O Hf O O Hf Hf O O O O Hf O O Hf O O Hf Hf O Hf Hf O Hf Hf O O O Hf O O O O Hf O Hf O O Hf Hf O O O O O O Hg Hg O O Dy O O O Hg O Dy Hg Dy O O O Dy O", "tags": "100010010110110111110011000011111010011100101100100110011100101100100111222212212121221211222221122221211212112212211212111111212112211222111111111111111111111111", "positions_angstrom": [[6.277, 4.707, 14.039], [0.858, 0.258, 6.457], [0.683, 7.931, 6.109], [0.767, 7.976, 7.739], [6.633, 2.11, 13.082], [5.648, 7.048, 6.363], [1.409, 3.101, 6.522], [4.65, 6.434, 12.835], [6.904, 7.275, 5.311], [0.58, 1.424, 11.308], [0.438, 8.416, 12.406], [8.52, 2.298, 7.984], [4.239, 3.327, 15.593], [7.024, 0.054, 11.529], [2.857, 6.079, 7.829], [1.449, 0.176, 11.829], [4.171, 7.496, 11.721], [4.135, -0.201, 14.836], [9.724, 6.588, 11.006], [1.894, 8.901, 10.052], [10.346, 3.455, 6.264], [1.143, 9.414, 5.575], [10.216, 1.977, 12.551], [9.931, 7.155, 12.511], [4.306, 6.373, 5.708], [8.108, 4.556, 6.763], [7.948, 8.412, 7.396], [8.141, 2.042, 5.511], [5.342, 8.548, 11.481], [9.094, 2.318, 9.525], [6.028, 4.776, 11.342], [3.733, 6.746, 10.336], [5.637, 3.808, 10.088], [8.178, 8.204, 5.775], [6.78, 1.7, 11.563], [1.36, 10.481, 7.98], [1.685, 6.778, 5.581], [10.124, 1.096, 9.988], [5.547, 2.267, 10.608], [2.97, 8.4, 12.331], [8.206, 0.493, 6.065], [6.148, 6.028, 7.512], [6.574, 9.211, 10.749], [6.993, 0.261, 7.16], [10.508, 5.944, 13.434], [1.689, 9.097, 11.656], [1.627, 2.932, 8.109], [8.802, 3.104, 6.588], [9.888, 8.766, 9.476], [5.395, 8.51, 7.093], [6.852, 3.969, 9.014], [10.053, 3.651, 9.596], [4.281, 4.346, 9.37], [9.749, 0.4, 6.579], [2.838, 5.842, 6.235], [1.182, 3.544, 9.552], [8.974, 7.418, 9.812], [7.682, 8.087, 10.521], [6.639, 9.308, 7.828], [1.596, 1.596, 5.889], [5.261, 4.924, 12.77], [2.412, 4.269, 5.949], [6.143, 9.675, 9.279], [1.636, 2.55, 10.759], [9.667, 7.594, 5.586], [8.064, 9.692, 5.07], [3.217, 5.579, 9.34], [0.899, 9.18, 8.83], [7.376, 5.182, 8.08], [8.434, 6.215, 8.823], [8.039, 2.334, 10.729], [1.801, 4.993, 9.875], [4.222, 5.922, 21.767], [3.892, 7.672, 23.578], [2.744, 9.422, 23.152], [6.701, 4.172, 23.531], [3.027, 2.756, 18.902], [9.145, 7.675, 23.575], [6.744, 9.425, 21.572], [4.046, 3.878, 12.769], [0.08, 0.672, 22.045], [3.139, 5.848, 18.901], [5.337, 4.171, 22.053], [2.285, 8.421, 18.198], [2.747, 2.422, 23.149], [1.449, 4.177, 23.528], [1.507, 3.889, 14.505], [6.75, 5.916, 21.57], [0.088, 0.454, 15.708], [9.314, 7.506, 17.271], [4.22, 2.422, 21.759], [4.218, 9.425, 21.767], [9.471, 5.926, 21.762], [1.448, 0.672, 23.518], [9.144, 4.177, 23.578], [1.034, 9.49, 19.421], [3.076, 6.246, 16.232], [8.0, 5.922, 23.155], [5.335, 0.674, 22.056], [9.142, 0.668, 23.573], [7.998, 2.423, 23.16], [5.32, 8.897, 17.684], [1.494, 2.426, 21.565], [1.115, 2.392, 19.055], [9.048, 1.005, 16.796], [6.75, 2.423, 21.574], [1.82, 0.448, 18.034], [9.47, 2.426, 21.77], [0.265, 0.727, 20.005], [9.398, 4.123, 17.441], [9.464, 9.422, 21.757], [6.703, 7.672, 23.524], [3.093, 2.878, 14.142], [1.494, 9.419, 21.564], [1.499, 5.922, 21.565], [1.29, 5.928, 19.486], [6.64, 5.932, 19.394], [3.889, 0.677, 23.577], [6.58, 9.242, 19.338], [2.746, 5.921, 23.153], [0.796, 3.506, 17.339], [6.448, 9.585, 16.145], [1.262, 9.567, 16.434], [5.469, 7.658, 19.949], [0.412, 4.171, 19.908], [7.532, -0.105, 17.794], [0.085, 4.176, 22.05], [5.553, 6.006, 17.704], [1.451, 7.674, 23.522], [0.132, 6.031, 17.856], [0.327, 7.652, 19.977], [7.998, 9.422, 23.154], [6.701, 0.676, 23.532], [3.879, 7.272, 17.646], [7.898, 7.651, 18.838], [3.891, 4.168, 23.572], [0.084, 7.676, 22.047], [5.333, 7.673, 22.053], [8.086, 4.636, 18.882], [5.721, 0.572, 19.833], [5.604, 4.226, 19.869], [6.022, 2.744, 17.513], [7.714, 0.491, 15.241], [10.136, 9.351, 17.904], [8.445, 9.678, 13.784], [10.234, 3.962, 12.908], [9.08, 5.655, 16.111], [8.522, 2.853, 16.065], [1.058, 5.73, 15.599], [9.264, 2.18, 18.434], [5.004, 0.663, 15.997], [5.372, 9.299, 14.44], [7.199, 6.345, 14.859], [7.763, 8.043, 15.984], [4.296, 4.098, 17.723], [4.142, 0.928, 18.171], [7.086, 2.542, 19.338], [8.566, 7.751, 13.157], [3.425, 0.89, 13.897], [3.036, 9.381, 15.591], [6.412, 2.586, 15.221], [0.313, 7.894, 15.851]]}, "notes_on_the_results": {"known_limit": "Where our DFT code holds a lanthanide's 4f shell in the core, it uses pslibrary's PAW files with an added f projector. That projector was set by agreement with VASP, so a repeat in VASP isn't wholly independent. "}, "run_times": ["melt and quench of 2 cells with the learned potential PET-MAD, 64 runs (162 atoms): 2,277 to 5,205 s each on 4 vCPUs (AMD EPYC, Intel Xeon).", "r²SCAN relaxation in our DFT code, 122 runs (162 atoms): 187 to 1,549 s each on 16 vCPUs (AMD EPYC, Intel Xeon).", "HSE06 single point in our DFT code, 3 runs (162 atoms): 560 to 1,473 s each on 16 vCPUs (AMD EPYC, Intel Xeon)."]}